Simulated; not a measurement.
{"formula": "Gd2RuAl3", "space_group": "P6_3/mmc", "property": "Mössbauer parameters", "of": {"nucleus": "99Ru"}, "method": {"name": "r²SCAN", "program": "dft", "known_error": "In our tests its isomer shifts missed 11 measured ones by 0.06 mm/s on average, of a range of 1.9."}, "notes": ["The parameters are for atoms at rest. Velocities are for the γ ray of 89.4 keV. The coupling is eQVzz, for the excited level's tabulated quadrupole moment Q of +231 mb (Stone, IAEA, INDC(NDS)-0833, 2021).", "The hyperfine field rests on the calculated magnetic order, leaves out its orbital and dipolar parts, which can be as large, and isn't given as a value. In our tests on two oxides, with parallel spins, it was 0.9 and 2.9 times the measured one.", "The isomer shift is against Ru metal, from the density at the nucleus by a straight line that is fitted to the measured shifts of 11 sites. Four of those are complex ions, which we calculated in salts of our own choice. We haven't compared this nucleus's calculated couplings with measured ones.", "Spin–orbit coupling is left out, which can move the gradients at and beside Gd. In our tests it moved some heavy elements' by next to nothing, and Bi's in Bi₂Se₃ by over half.", "The gradients are those of the magnetic state, whose order, uneven filling of the orbitals or slight distortion can give a site a gradient or an asymmetry that the structure's symmetry forbids.", "The remaining notes are on the crystal's structure and ground state.", "r²SCAN can choose the wrong magnetic order in a metal."], "caution": "Some of these results are doubtful; see the notes after them.", "values": {"sites": {"Ru": {"isomer_shift_mm_per_s": -0.25, "quadrupole_coupling_mm_per_s": 0.06, "Vzz_1e21_V_per_m2": 0.75, "asymmetry": 0, "Vzz_axis": "along c", "contact_hyperfine_field_T": null}}}, "structure": {"cell": {"a": 5.531, "c": 8.819}, "sites": [["Gd", "4f", "1/3", "2/3", 0.053], ["Ru", "2a", 0, 0, 0], ["Al", "6h", 0.8393, 0.6786, 0.25]], "relaxed_in": "r²SCAN", "starting_structure": "a calculated one from the Alexandria database"}, "ground_state": {"method": "r²SCAN", "program": "dft", "energy_above_hull_meV_per_atom": 0, "magnetic_order": "ferromagnetic", "kind_of_order_is_decided_in_this_method": false}, "notes_on_the_results": {"notes": ["At Ru, a coarser mesh of k-points changes the quadrupole coupling by 0.01 mm/s.", "At Ru the calculation gives a contact hyperfine field of −7.7 T, counted as positive along the crystal's net spin moment.", "By Löwdin's projections, Ru's d orbitals hold 7.46 electrons, and dxy + dx²−y² − (dxz + dyz)/2 − dz² is +0.10, with z along the axis of Vzz. These counts move charge from anions to cations, so they compare only between sites with like neighbours, and to about 0.03 electron. A positive imbalance makes Vzz more positive, but uneven p orbitals, which aren't counted, often outweigh it.", "The remaining notes are on the crystal's structure and ground state.", "The magnetic order is undecided, since the lowest states are too close to rank with confidence."]}, "run_times": {"this_property": ["r²SCAN single point with electric field gradients, 2 runs (12 atoms, spin-polarised): 55 s (1,152 k-points) and 78 s (486 k-points) on 16 vCPUs (Intel Xeon).", "r²SCAN single point (12 atoms, 600 k-points, spin-polarised): 18 s on 16 vCPUs (AMD EPYC).", "Together these used 40 vCPU-minutes."]}}